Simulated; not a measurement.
{"formula": "CuBO2", "space_group": "I-42d", "property": "Seebeck coefficient against doping and temperature", "of": {"carriers": "electrons"}, "method": {"name": "Boltzmann equation at a constant relaxation time, on HSE06's bands with spin–orbit coupling, as our own script fitted them to its levels and r²SCAN's", "program": "The DFT code and BoltzTraP2 26.3.1", "known_error": "In our only tests with gaps over 1 eV in r²SCAN, on three oxides and TiCoSb, whose gaps reach 2.2 eV, it fell short of all 14 measured coefficients, typically by a third."}, "notes": ["BoltzTraP2 interpolated the bands from 100 k-points that symmetry leaves distinct, and misses further points near the edges by about 1 meV.", "Each mass is that of one parabolic band with as many electrons and the same conductivity or Seebeck coefficient.", "The values without an axis are for grains of all orientations side by side.", "While one sign of carrier conducts, the coefficient depends on how the relaxation time changes with energy, and not on its length. The second set of values has scattering in proportion to the density of states, which in doped crystals missed measurements by more, nearly always falling short, and sometimes had the wrong sign.", "The highest power factor is sought among the dopings of 10¹⁷ to 10²¹ per cm³ that give the coefficient the carriers' own sign, and leave the Fermi level within 0.5 eV of the gap.", "Doping only moves the Fermi level in the static crystal's bands, which is crude at 10²¹ per cm³. Phonon drag and polarons are left out, and whether the crystal can be so doped or so heated isn't calculated.", "The remaining notes are on the crystal's structure and ground state.", "r²SCAN binds monovalent Cu in oxides too weakly against divalent Cu and the metal, by about 0.1 eV for each Cu atom in our test against measurement. So it makes Cu₂O unstable against CuO and Cu, though the real one is stable.", "r²SCAN puts Cu's and Ag's filled d levels too high, so such a compound's gap is typically 0.8 to 1.5 eV too narrow, and can close."], "caution": "Some of these results are doubtful; see the notes after them.", "structure": {"cell": {"a": 4.326, "c": 6.856}, "sites": [["Cu", "4a", 0, 0, 0], ["B", "4b", 0, 0, 0.5], ["O", "8d", 0.3694, 0.25, 0.125]], "relaxed_in": "r²SCAN", "starting_structure": "a guess, made by putting other elements into a known structure and scaling its cell"}, "values": {"net_doping_per_cm3": [1e+18, 1e+19, 1e+20, 1e+21], "seebeck_coefficient_microvolt_per_K": {"300 K": [-408, -216, -71, null], "600 K": [-498, -303, -128, null], "900 K": [-552, -356, -171, null]}, "seebeck_coefficient_with_scattering_by_density_of_states_microvolt_per_K": {"300 K": [-358, -173, -46, null], "600 K": [-449, -255, -91, null], "900 K": [-502, -306, -128, null]}, "seebeck_coefficient_by_axis_microvolt_per_K": {"a": {"300 K": [-408, -216, -71, null], "600 K": [-498, -303, -128, null], "900 K": [-552, -355, -171, null]}, "c": {"300 K": [-408, -217, -71, null], "600 K": [-499, -303, -128, null], "900 K": [-553, -356, -171, null]}}, "conductivity_over_relaxation_time_1e18_per_ohm_m_s": {"300 K": [0.054, 0.54, 5.2, null], "600 K": [0.053, 0.52, 5.1, null], "900 K": [0.051, 0.51, 5.0, null]}, "conductivity_over_relaxation_time_by_axis_1e18_per_ohm_m_s": {"a": {"300 K": [0.058, 0.57, 5.5, null], "600 K": [0.056, 0.56, 5.4, null], "900 K": [0.054, 0.54, 5.3, null]}, "c": {"300 K": [0.047, 0.47, 4.5, null], "600 K": [0.046, 0.46, 4.5, null], "900 K": [0.045, 0.45, 4.4, null]}}, "fermi_level_above_the_conduction_band_bottom_eV": {"300 K": [-0.06, 0.01, 0.15, null], "600 K": [-0.17, -0.04, 0.13, null], "900 K": [-0.3, -0.12, 0.1, null]}, "conductivity_mass_in_electron_masses": {"300 K": [0.52, 0.52, 0.55, null], "600 K": [0.54, 0.54, 0.55, null], "900 K": [0.55, 0.55, 0.56, null]}, "seebeck_mass_in_electron_masses": {"300 K": [0.51, 0.51, 0.53, null], "600 K": [0.52, 0.52, 0.53, null], "900 K": [0.53, 0.53, 0.53, null]}, "highest_power_factor_over_relaxation_time_1e10_W_per_m_K2_s": {"300 K": 3.0, "600 K": 8.4, "900 K": 15}, "doping_at_that_power_factor_per_cm3": {"300 K": 3e+19, "600 K": 1e+20, "900 K": 2e+20}, "seebeck_coefficient_at_that_power_factor_microvolt_per_K": {"300 K": -133, "600 K": -128, "900 K": -134}, "gap_of_these_bands_eV": 2.85}, "ground_state": {"method": "r²SCAN", "program": "dft", "energy_above_hull_meV_per_atom": 232, "magnetic_order": "none"}, "notes_on_the_results": {"notes": ["The bands are r²SCAN's, corrected by a fit to HSE06's own levels at 60 k-points. Near the edges the fit misses a point that is left out of it by about 4 meV, on average.", "The bands have a gap of 2.85 eV, against a gap of 1.10 eV in r²SCAN with spin–orbit coupling.", "Within 0.3 eV of their bottom, the conduction bands have minima at Γ (one valley).", "A null Seebeck coefficient at one doping is where the Fermi level would lie over 0.5 eV beyond the gap, which wasn't calculated."]}, "run_times": {"this_property": ["r²SCAN+SOC single point with band energies (8 atoms, 128 k-points, bands at 66 k-points): 8 s on 16 vCPUs (AMD EPYC).", "r²SCAN+SOC single point with band energies, 3 runs (8 atoms, 128 k-points): from 12 s (bands at 12 k-points) to 22 s (bands at 57 k-points) on 4 vCPUs (AMD EPYC), summing to 49 s.", "Gaussian-process model of a hybrid's correction to the bands, 3 runs: 2 to 3 s each on 4 vCPUs (AMD EPYC), summing to 7 s.", "HSE06+SOC single point with band energies, 2 runs (8 atoms, 75 k-points, light settings): 37 s (bands at 20 k-points) and 46 s (bands at 28 k-points) on 16 vCPUs (AMD EPYC).", "BoltzTraP2, band interpolation and Boltzmann transport (8 atoms, 16 bands, 100 irreducible k-points): 20 s on 4 vCPUs (AMD EPYC).", "BoltzTraP2, band interpolation and search for valleys (8 atoms, 16 bands, 100 irreducible k-points): 6 s on 4 vCPUs (AMD EPYC).", "Together these used 30 vCPU-minutes."]}}